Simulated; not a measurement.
{"formula": "CePt2GaSi", "space_group": "P4/nmm", "property": "Bader charges", "method": {"name": "r²SCAN, with Bader's analysis of the density", "program": "our DFT code", "known_error": "In our tests on over 100 crystals, our DFT code's and VASP's mean charges of an element differed by 0.01 e in the median, and by about 0.3 e at most, in perchlorates, where our DFT code's match a calculation with all the electrons."}, "notes": ["Sites are numbered by element in the order of the structure's list, and are given only where an element's atoms differ by 0.05 e or more.", "A Bader charge is not an oxidation state: in a salt it's usually smaller, and in an alloy it also counts how the atoms share the space.", "Our own script averages the atoms' charges, and gives any maximum of the density on a bond between two like atoms of a non-metal or metalloid to those atoms.", "Electrons between the atoms, as in an electride, count as an atom's unless the density has a maximum there.", "The values leave out spin–orbit coupling.", "The remaining notes are on the crystal's structure and ground state.", "r²SCAN leaves the 4f electron of trivalent Ce at the Fermi level, which can make an insulator a metal. A partly filled 4f shell has several states in r²SCAN, and a calculation can end in one that is up to 0.1 eV per atom above the lowest.", "r²SCAN can give a metal moments that are too large, or that the real one lacks, and can choose the wrong order."], "caution": "The crystal's structure or ground state is in some doubt; see the notes after the results.", "structure": {"origin_choice": 2, "cell": {"a": 4.266, "c": 10.11}, "sites": [["Ce", "2c", 0.25, 0.25, 0.2523], ["Pt", "2a", 0.75, 0.25, 0], ["Pt", "2c", 0.25, 0.25, 0.6418], ["Ga", "2b", 0.75, 0.25, 0.5], ["Si", "2c", 0.25, 0.25, 0.875]], "relaxed_in": "r²SCAN", "starting_structure": "a calculated one from the Open Quantum Materials Database"}, "values": {"mean_charges_e": {"Ce": 1.65, "Pt": -1.49, "Ga": 0.37, "Si": 0.96}, "charges_of_unlike_sites_e": {"Pt1": -1.27, "Pt2": -1.72}, "mean_basin_volumes_Å3": {"Ce": 19.6, "Pt": 23.4, "Ga": 14.2, "Si": 11.5}}, "ground_state": {"method": "r²SCAN", "program": "our DFT code", "energy_above_hull_meV_per_atom": 0, "magnetic_order": "antiferromagnetic", "kind_of_order_is_decided_in_this_method": false}, "notes_on_the_results": {"notes": ["The remaining notes are on the crystal's structure and ground state.", "The magnetic order is undecided, since the lowest states are too close to rank with confidence."]}, "run_times": {"this_property": ["Our DFT code, r²SCAN single point with Bader charges (20 atoms, 256 k-points, spin-polarised): 90 s on 16 vCPUs (AMD EPYC)."]}}